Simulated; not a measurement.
{"material": "amorphous Ga₆₃Zn₃₇ oxide", "family": "amorphous oxide semiconductors", "design": {"base": "Zn", "second": "Ga", "second_percent": 63, "third": null, "third_percent": 0, "fourth": null, "fourth_percent": 0}, "nominal_atomic_percent": {"Ga": 27.21, "O": 56.8, "Zn": 15.98}, "method": "One cell of this glass, which learned potentials quenched from the melt and DFT then relaxed. One cell's values scatter about the glass's. Springs kept the hot anions from pairing. So fast a quench leaves more disorder than a real glass has, and the composition may really crystallise or unmix. VASP then calculated the cells in r²SCAN+rVV10 at one k-point, without spin. A cell counts as relaxed if no force is over 0.15 eV/Å. A learned potential proposes how the ions follow a strain or a field, and directions in which it slides are pinned. That can leave one cell's modulus a fifth too high. The moduli are Voigt's averages, an upper bound. Neighbours are counted within 1.32 times the cation's usual distance to its three nearest anions, and their means are over the cations. The mean bond length averages each kind of bond's median. The formation energy is from the elements' crystals and molecules, whose runs had their own cutoff and k-meshes, with no correction. The electrons' responses are plain r²SCAN's. ε∞ is from our DFT code, by perturbation theory on a 3×3×3 mesh, with the cells as VASP had relaxed them. The ions' part of κ is VASP's, with Born charges from a finite field at one k-point. The spectrum is VASP's, of independent electrons on a 3×3×3 mesh, with the empty bands raised by HSE06's shift. Tauc's line is fitted where α is 30,000 to 200,000 per cm, and no gap is given where it ends well below the cells' lowest transitions. The index is at 633 nm, from our DFT code's ε∞, with that spectrum's dispersion.", "check_against_measurements": {"summary": "Against measurements on dense films and bulk glasses of oxides and oxynitrides, this method's mean error, and its root-mean-square error in a change, were: density 1% low and 5% (45 cases); Young's modulus 18% low and 21% (29 cases); index 1% high and 3% (34 cases); dielectric constant κ 3% low and 37% (76 cases); Tauc gap 13% low and 23% (31 cases, and 1 with no value). Over amorphous materials of all sorts, they were 1% high and 2% for 50 bond lengths, and 1% high and 13% for 53 coordination numbers. No formation energy or thermal conductivity was compared. Those cases had ε∞ from VASP's finite field at one k-point, so the index and κ with our DFT code's ε∞ haven't been compared with measurements.", "properties": {"density": {"bar": "met", "least_change_taken_as_resolved": "12%"}, "Young's modulus": {"bar": "missed, with an error in a change of 21% (23% among films), against a bar of 11% and 64% for predicting no change", "least_change_taken_as_resolved": "26%"}, "refractive index": {"bar": "missed, with an error in a change of 4.1% among films, against a bar of 3.5% and 19% for predicting no change", "least_change_taken_as_resolved": "7%"}, "dielectric constant κ": {"bar": "missed, with an error in a change of 37% (45% among films), against a bar of 15% and 90% for predicting no change", "least_change_taken_as_resolved": "57%"}, "mean bond length": {"bar": "missed, with an error in a change of 2.7% among films, against a bar of 2% and 22% for predicting no change", "least_change_taken_as_resolved": "4%"}, "mean coordination number": {"bar": "missed, with an error in a change of 13% (15% among films), against a bar of 10% and 69% for predicting no change", "least_change_taken_as_resolved": "17%"}}}, "atoms_in_the_cell": {"Ga": 28, "O": 58, "Zn": 16}, "density_g_per_cm3": 5.193, "youngs_modulus_gpa": 95.012, "mean_coordination": 4.227, "mean_bond_length_angstrom": 1.909, "formation_energy_ev_per_atom": -1.858, "static_dielectric_constant": 11.454, "refractive_index": 1.946, "bulk_modulus_gpa": 79.024, "shear_modulus_gpa": 36.554, "electronic_dielectric_constant": 3.657, "hse06_gap_between_levels_at_gamma_ev": 3.116, "failures": [], "structure_from_the_learned_potential": {"cubic_cell_side_angstrom": 10.825, "positions_angstrom": {"Ga": [[5.692, 6.463, 4.563], [9.933, 8.382, 4.7], [6.711, 1.601, 7.748], [9.005, 3.973, 5.151], [2.93, 7.659, 5.2], [5.055, 3.622, 6.141], [8.207, 6.744, 6.584], [10.107, 0.182, 1.426], [10.208, 3.698, 7.801], [5.121, 7.715, 7.57], [4.395, 5.064, 9.107], [10.476, 7.883, 1.661], [1.469, 2.275, 2.601], [0.671, 5.594, 3.93], [2.112, 3.517, 7.594], [5.544, 6.06, 1.377], [2.879, 1.514, 5.311], [8.748, 2.348, 2.403], [7.266, 7.155, 9.741], [1.269, 3.846, 10.224], [3.334, 4.483, 3.801], [2.319, 6.492, 1.328], [4.389, 1.084, 2.606], [6.799, 9.939, 9.252], [10.679, 6.314, 10.076], [8.347, 4.864, 0.616], [7.118, 1.294, 4.64], [0.677, 6.663, 6.987]], "O": [[8.388, 0.504, 2.092], [1.943, 2.936, 0.818], [2.469, 5.946, 4.703], [4.96, 2.257, 1.291], [0.84, 2.47, 8.471], [2.464, 10.705, 9.693], [3.671, 5.328, 2.071], [3.12, 8.122, 0.934], [2.942, 3.926, 9.163], [6.891, 0.434, 10.524], [7.431, 6.178, 4.967], [3.807, 2.372, 3.911], [8.767, 8.402, 6.134], [5.923, 7.461, 0.135], [4.753, 7.531, 5.796], [10.058, 0.522, 10.456], [7.155, 5.352, 1.948], [8.439, 3.061, 0.767], [6.261, 2.229, 6.062], [2.518, 0.647, 2.24], [10.638, 10.236, 7.875], [3.0, 8.979, 3.968], [1.592, 3.964, 3.427], [5.501, 4.467, 7.712], [10.306, 7.037, 8.338], [9.76, 4.838, 3.725], [4.977, 4.735, 4.68], [5.407, 7.205, 2.93], [6.844, 7.082, 7.855], [9.622, 6.16, 0.837], [10.742, 6.765, 5.28], [8.134, 8.754, 9.702], [8.732, 4.927, 6.868], [5.056, 4.826, 10.776], [7.965, 2.865, 3.977], [7.296, 10.707, 7.676], [8.597, 0.409, 5.204], [0.974, 6.826, 2.524], [9.219, 7.949, 3.06], [0.114, 8.109, 10.705], [7.78, 5.432, 9.79], [1.292, 1.355, 4.422], [8.057, 2.598, 8.543], [10.526, 1.797, 2.362], [2.004, 7.956, 6.779], [3.288, 3.052, 6.33], [5.074, 1.535, 8.608], [5.939, 0.505, 3.532], [2.881, 0.17, 6.562], [1.575, 5.696, 10.672], [0.327, 9.672, 2.02], [0.219, 9.797, 5.003], [0.898, 4.82, 7.131], [9.978, 2.783, 6.169], [4.0, 6.8, 8.699], [4.755, 10.272, 1.477], [5.086, 9.261, 8.72], [10.4, 4.398, 9.582]], "Zn": [[5.298, 1.617, 10.449], [6.662, 10.675, 1.677], [1.52, 10.156, 3.528], [8.383, 6.203, 3.182], [10.075, 8.964, 9.227], [8.519, 1.657, 10.205], [1.306, 9.805, 6.67], [0.745, 0.627, 9.205], [4.296, 8.727, 2.559], [10.352, 1.113, 5.083], [3.764, 0.109, 8.292], [4.207, 8.102, 10.198], [2.721, 10.27, 0.684], [7.357, 4.393, 8.269], [3.751, 3.674, 0.874], [8.95, 10.219, 6.826]]}}, "structure_relaxed_by_dft": {"cubic_cell_side_angstrom": 10.788, "positions_angstrom": {"Ga": [[5.715, 6.452, 4.567], [9.866, 8.374, 4.663], [6.7, 1.6, 7.745], [8.923, 3.992, 5.121], [2.942, 7.617, 5.185], [5.045, 3.634, 6.131], [8.244, 6.737, 6.627], [10.082, 0.188, 1.426], [10.095, 3.648, 7.772], [5.111, 7.712, 7.576], [4.346, 5.082, 9.089], [10.445, 7.833, 1.606], [1.515, 2.238, 2.597], [0.658, 5.55, 3.912], [2.075, 3.512, 7.538], [5.519, 6.02, 1.389], [2.922, 1.495, 5.29], [8.74, 2.357, 2.428], [7.247, 7.14, 9.754], [1.255, 3.812, 10.177], [3.336, 4.439, 3.793], [2.315, 6.443, 1.329], [4.373, 1.008, 2.538], [6.81, 9.919, 9.26], [10.64, 6.29, 9.991], [8.338, 4.846, 0.627], [7.065, 1.281, 4.627], [0.655, 6.638, 6.937]], "O": [[8.384, 0.485, 2.128], [1.94, 2.896, 0.806], [2.453, 5.903, 4.708], [4.972, 2.263, 1.317], [0.808, 2.453, 8.425], [2.407, 10.58, 9.685], [3.672, 5.305, 2.065], [3.065, 8.107, 0.954], [2.916, 3.907, 9.112], [6.924, 0.489, 10.489], [7.46, 6.149, 4.98], [3.774, 2.356, 3.836], [8.698, 8.41, 6.088], [5.88, 7.435, 0.158], [4.754, 7.507, 5.797], [10.046, 0.496, 10.409], [7.139, 5.316, 1.96], [8.483, 3.049, 0.771], [6.233, 2.224, 6.061], [2.518, 0.585, 2.19], [10.6, 10.215, 7.819], [3.018, 8.949, 3.957], [1.582, 3.944, 3.395], [5.464, 4.504, 7.687], [10.182, 7.018, 8.256], [9.705, 4.806, 3.661], [4.99, 4.723, 4.656], [5.404, 7.189, 2.935], [6.843, 7.092, 7.865], [9.575, 6.206, 0.799], [10.653, 6.736, 5.239], [8.138, 8.738, 9.756], [8.692, 4.89, 6.868], [5.055, 4.787, 10.733], [7.878, 2.872, 3.961], [7.285, 10.669, 7.663], [8.568, 0.404, 5.151], [0.963, 6.801, 2.519], [9.176, 7.986, 2.994], [0.189, 8.094, 10.611], [7.766, 5.414, 9.772], [1.324, 1.332, 4.42], [8.103, 2.615, 8.479], [10.514, 1.772, 2.388], [1.982, 7.929, 6.751], [3.268, 3.071, 6.269], [5.052, 1.555, 8.597], [5.872, 0.448, 3.57], [2.895, 0.175, 6.572], [1.563, 5.66, 10.629], [0.448, 9.642, 1.907], [0.219, 9.771, 4.958], [0.85, 4.804, 7.101], [9.944, 2.783, 6.091], [3.965, 6.829, 8.713], [4.854, 10.199, 1.413], [5.084, 9.269, 8.719], [10.341, 4.38, 9.556]], "Zn": [[5.28, 1.581, 10.446], [6.69, 10.604, 1.704], [1.551, 10.141, 3.55], [8.347, 6.226, 3.166], [10.038, 8.966, 9.183], [8.531, 1.677, 10.159], [1.315, 9.783, 6.635], [0.758, 0.63, 9.137], [4.312, 8.732, 2.533], [10.326, 1.125, 5.047], [3.742, 0.107, 8.33], [4.194, 8.189, 10.207], [2.21, 9.984, 0.709], [7.294, 4.396, 8.265], [3.742, 3.641, 0.852], [8.923, 10.213, 6.782]]}}, "run_times": ["r²SCAN response to a field in our DFT code, 4 runs (97 to 102 atoms): 25 to 30 s each on one H100."]}